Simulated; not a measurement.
{"formula": "ThS2Cl2", "space_group": "C2/m", "property": "one free layer's structure and bands, and the energy to peel it off the crystal", "method": {"name": "r²SCAN+rVV10, with HSE06 for the gap that is marked so", "program": "dft", "known_error": "In our tests its exfoliation energies lay within the wide scatter of measurements for three crystals and 35% under the one measurement for a fourth, the gaps of 11 monolayers were on average a fifth narrower than tunnelling spectra give on a substrate (which itself narrows them), and the ionisation energies of three dichalcogenides were within 0.15 eV of the usual values on a substrate, so that with the narrow gaps their affinities came out 0.4 to 0.6 eV too large, while wide-gap BN's ionisation energy was 1.5 eV too small. Those tests were all without HSE06."}, "notes": ["Here k is in the reciprocal vectors of the layer's cell.", "The layer's other figures leave out spin–orbit coupling.", "The shortest contact between the crystal's layers is S–S.", "The layer was relaxed with about 14 Å of vacuum between its images, keeping its symmetry, and wasn't tested for distortions or unstable vibrations. Its cell is converged to about 0.3% by its stress, with any steps made between relaxations in fixed cells.", "The space group and the ground state are the bulk crystal's, as are the sizes of the errors in the later notes, though their warnings about the method hold for the layer too.", "The remaining notes are on the crystal's structure and ground state.", "The gap in r²SCAN+rVV10 is typically 20 to 30% too narrow, by our tests."], "caution": "Some of these results are doubtful; see the notes after them.", "structure": {"free_layer": {"layer_group_in_its_standard_setting": "c2/m11", "cell": {"a": 6.938, "b": 7.378, "gamma": 118.05}, "columns": ["element", "x", "y", "height_Å"], "atoms": [["Th", 0.1472, 0.2943, 0.0], ["Th", 0.8528, 0.7057, 0.0], ["S", 0.0345, 0.0, -2.074], ["S", 0.2759, 0.0, -0.826], ["S", 0.7241, 0.0, 0.826], ["S", 0.9655, 0.0, 2.074], ["Cl", 0.4767, 0.5837, -1.602], ["Cl", 0.893, 0.4163, -1.602], ["Cl", 0.107, 0.5837, 1.602], ["Cl", 0.5233, 0.4163, 1.602]], "relaxed_in": "r²SCAN+rVV10"}, "bulk_crystal": {"cell": {"a": 6.875, "b": 13.14, "c": 6.668, "beta": 111.35}, "sites": [["Th", "4g", 0, 0.1459, 0], ["S", "4i", 0.1411, 0, 0.3351], ["S", "4i", 0.326, 0, 0.1462], ["Cl", "8j", 0.2664, 0.2943, 0.2512]], "relaxed_in": "r²SCAN+rVV10", "starting_structure": "a calculated one from the Alexandria database"}}, "values": {"exfoliation_energy_meV_per_Å2": 12.4, "exfoliation_energy_meV_per_atom": 56, "layer_band_gap_eV": 2.7, "layer_gap_is_direct": null, "layer_least_direct_gap_eV": 2.71, "layer_least_direct_gap_at": "a point near k = (0.58, −0.29)", "layer_band_gap_hse06_eV": 3.39, "layer_band_gap_with_spin_orbit_eV": 2.72, "layer_ionisation_energy_eV": 6.48, "layer_electron_affinity_eV": 3.77, "layer_magnetic_order": "none", "layer_thickness_between_outermost_nuclei_Å": 4.15, "layer_strain_when_freed_percent": {"least": -0.9, "greatest": 0.9}, "layer_spacing_in_the_crystal_Å": 6.21, "shortest_contact_between_layers_Å": 3.42}, "ground_state": {"method": "r²SCAN+rVV10", "program": "dft", "energy_above_hull_meV_per_atom": 55, "magnetic_order": "none"}, "notes_on_the_results": {"notes": ["The layer's gap comes out indirect, with its valence top at k = (0.5, 0) and its conduction bottom at a point near k = (0.63, −0.31), but by under 0.1 eV, too little for the method to settle.", "In HSE06, by the DFT code, at the same positions and without spin–orbit coupling, the layer's gap is 3.39 eV, direct or nearly so. The crystal's gap in HSE06 is 2.98 eV.", "In the DFT code's r²SCAN+rVV10, the layer's gap is 2.72 eV with spin–orbit coupling and 2.70 eV without.", "The remaining notes are on the crystal's structure and ground state.", "The crystal's relaxation moved far from the starting structure."]}, "run_times": {"this_property": ["r²SCAN+rVV10 single point, 8 runs (10 atoms): from 10 s to 24 s (both of those: 80 k-points) on 4 vCPUs, summing to 2.1 min.", "r²SCAN+rVV10 single point, 4 runs (10 atoms, 80 k-points): 5 to 10 s each on 16 vCPUs, summing to 26 s.", "r²SCAN+rVV10 relaxation in a fixed cell, 4 runs (10 atoms, 16 k-points, cell with vacuum): from 7 s (5 steps) to 20 s (6 steps) on 16 vCPUs, summing to 43 s.", "r²SCAN+rVV10 single point with band energies, 6 runs (10 atoms, cell with vacuum): from 7 s (12 k-points, bands at 35 k-points) to 52 s (16 k-points, bands at 53 k-points) on 16 vCPUs, summing to 2.0 min.", "HSE06 single point with band energies (10 atoms, 12 k-points, bands at 4 k-points, cell with vacuum): 27 s on 32 vCPUs (Intel Xeon).", "HSE06 single point with band energies (10 atoms, 36 k-points, bands at 2 k-points): 23 s on 16 vCPUs (Intel Xeon).", "r²SCAN+rVV10+SOC single point with band energies (10 atoms, 9 k-points, bands at 12 k-points, cell with vacuum): 10 s on 16 vCPUs (AMD EPYC).", "Together these used 82 vCPU-minutes."]}}